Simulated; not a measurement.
{"formula": "Y3CuGeS7", "space_group": "P6_3", "property": "surface energy and band edges", "of": {"face": "(1 1 -2 1)", "terminations": ["S, with S at 0.58 Å, Y at 1.12 Å, S at 1.25 Å, Ge (out of Y2Ge) at 1.41 Å, S at 1.88 Å, S at 2.22 Å and Y2CuS at 2.69 Å beneath it as cut", "S, with S at 0.94 Å, 2 Y (out of Y2Ge) at 1.08 Å, Cu at 1.64 Å, S at 1.77 Å, S at 2.09 Å and S at 2.58 Å beneath it as cut"]}, "method": {"name": "r²SCAN on a slab", "program": "dft"}, "notes": ["The cut isn't flat, but goes round some atoms.", "The cut breaks 17.6 Y–S (2.74 to 3.31 Å) bonds per nm², besides 0.8 Cu–Cu (2.93 Å) and 0.8 Y–Cu (3.11 Å) contacts, for the two new faces together.", "The slab's two sides differ, so its energy and stress are their means, and any pair of numbers is in the order of the terminations.", "The slab is bare and stoichiometric. A learned potential (PET-OMat) chose its cut.", "The remaining notes are on the crystal's structure and ground state.", "r²SCAN puts Cu's and Ag's filled d levels too high, so such a compound's gap is typically 0.6 to 1.1 eV too narrow, and can close."], "caution": "Some of these results are doubtful; see the notes after them.", "values": {"mean_surface_energy_J_per_m2": null, "ionisation_energy_eV": null, "electron_affinity_eV": null}, "structure": {"cell": {"a": 9.844, "c": 5.855}, "sites": [["Y", "6c", 0.1359, 0.3582, 0], ["Cu", "2a", 0, 0, 0.0673], ["Ge", "2b", "1/3", "2/3", 0.4185], ["S", "2b", "1/3", "2/3", 0.7929], ["S", "6c", 0.0987, 0.577, 0.2593], ["S", "6c", 0.1013, 0.2581, 0.5462]], "relaxed_in": "r²SCAN", "starting_structure": "a calculated one from the Materials Project", "slab": {"atoms": 120, "thickness_A": 18.8, "surface_cell": {"a": 11.45, "b": 11.45, "gamma": 96.2}}}, "ground_state": {"method": "r²SCAN", "program": "dft", "energy_above_hull_meV_per_atom": 0, "magnetic_order": "none"}, "notes_on_the_results": {"notes": ["As cut, the slab has an electric field inside, from a polar cut or from charge that passes between its sides, and it wasn't relaxed. Another termination of this face needn't have one. Such a field tilts a slab's levels, and makes its energy depend on its thickness. So its figures are unreliable, and none is given as a value."], "on_the_method": {"known_error": "None applies, since it gives no value."}}, "run_times": {"this_property": ["The learned potential PET-OMat, first guess at the structure, which DFT may not use (24 atoms): 8 s on 4 vCPUs (Intel Xeon).", "The learned potential PET-OMat, screening and relaxations of candidate slabs, 4 runs (at most 128 atoms): from 74 s (1 face) to 9.3 min (14 faces) on 16 vCPUs (AMD EPYC), summing to 15 min.", "r²SCAN relaxation in a fixed cell, 7 runs (cell with vacuum): from 24 s (48 atoms, 6 k-points, 5 steps) to 93 s (72 atoms, 9 k-points, 7 steps) on 16 vCPUs (AMD EPYC), summing to 5.7 min.", "r²SCAN single point, 23 runs: from 13 s (48 atoms, 6 k-points, cell with vacuum) to 8.2 min (120 atoms, 25 k-points, cell with vacuum) on 16 vCPUs (AMD EPYC), summing to 42 min.", "r²SCAN single point, 5 runs (24 atoms): from 17 s (45 k-points) to 41 s (28 k-points) on 4 vCPUs (AMD EPYC), summing to 2.4 min.", "r²SCAN single point with band energies, 2 runs (72 atoms, 12 k-points, bands at 18 k-points, cell with vacuum): 2.2 min each on 16 vCPUs (AMD EPYC).", "r²SCAN single point with band energies (24 atoms, 36 k-points, bands at 1 k-point): 26 s on 4 vCPUs (AMD EPYC).", "HSE06 single point with band energies (24 atoms, 36 k-points, bands at 3 k-points): 63 s on 16 vCPUs (AMD EPYC).", "HSE06 single point, 3 runs (48 atoms, cell with vacuum): from 99 s (6 k-points) to 2.9 min (9 k-points) on 16 vCPUs (AMD EPYC), summing to 6.3 min.", "Together these used 20 vCPU-hours.", "These runs were for 8 cuts of its faces together."]}}